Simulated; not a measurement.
{"formula": "ZnWO4", "space_group": "P2/c", "property": "point defect", "of": {"defect": "W on Zn's site"}, "method": {"name": "HSE06 supercell at one k-point, with the atoms held where r²SCAN left them after a search in PBEsol, and corrected for its size", "program": "VASP 6.6.1, with our DFT code for the band gap and the permittivities, and pydefect 0.10.1 for the correction", "known_error": "This sort of defect wasn't checked systematically, but donors' levels deeper than 0.1 eV were 0.3 eV from measured ones on average, and anion vacancies' 0.5 eV."}, "notes": ["Charges from +4 to −2 were calculated, in a supercell of 96 atoms whose images lie 11.0 Å apart. There, at one mean-value k-point, away from Γ, VASP relaxed 27 defect structures with PBEsol, and then, with r²SCAN, the best at each charge that the defect held. A relaxation stops, often at its first step in the second functional, once it is predicted to gain under 4 meV more in the first or 8 meV in the second, and that gain is counted. One that runs out of steps may have up to 50 meV left. The size correction (after Kumagai and Oba) uses a static permittivity of 14 to 22 by axis.", "VASP then ran HSE06 on seven of the defect's structures and on the perfect cell, with the atoms held. Those are the states that were stable in r²SCAN or might become so, and the hybrid hasn't tested any other charge. The valence-band top is the perfect cell's highest level, moved by r²SCAN's step from its k-point to the true top, and the gap of 4.4 eV is HSE06's by our DFT code. These values leave out spin–orbit coupling, which hardly changes the ground state's gap.", "Each charge's spin was chosen in PBEsol, at a k-point that splits degenerate levels, so a higher one may be the true one. Only the nearest neighbours are listed, so longer bonds may be left out.", "In such a compound of W, HSE06's gap may be too wide as well as too narrow, and the levels' depths err with it.", "The remaining notes are on the crystal's structure and ground state.", "In a wide-gap oxide of Ti, V, Nb, Ta, Mo or W, the gap in r²SCAN is typically 0 to 15% below the measured edge of absorption, by our tests."], "caution": "Some of these results are doubtful; see the notes after them.", "values": {"host_band_gap_eV": 4.39, "stable_charges": null, "transition_levels": [{"charges": "+4/+3", "above_valence_band_eV": null, "below_conduction_band_eV": null}, {"charges": "+3/+2", "above_valence_band_eV": null, "below_conduction_band_eV": null}, {"charges": "+2/+1", "above_valence_band_eV": null, "below_conduction_band_eV": null}, {"charges": "+1/0", "above_valence_band_eV": null, "below_conduction_band_eV": null}]}, "structure": {"cell": {"a": 4.675, "b": 5.725, "c": 4.912, "beta": 90.56}, "sites": [["Zn", "2e", 0, 0.1795, 0.25], ["W", "2f", 0.5, 0.683, 0.25], ["O", "4g", 0.2438, 0.124, 0.5969], ["O", "4g", 0.2832, 0.394, 0.0635]], "relaxed_in": "r²SCAN", "starting_structure": "a measured one from the Crystallography Open Database"}, "ground_state": {"method": "r²SCAN", "program": "our DFT code", "energy_above_hull_meV_per_atom": 0, "magnetic_order": "none"}, "notes_on_the_results": {"notes": ["A charge of −1 isn't counted, since its last carriers may belong to the host, and stay near the defect only in so small a cell. But it may be a real state of the defect.", "As the Fermi level rises through the gap, the defect's charge seems to go from +4 to +3, then +2, then +1, then 0, then −1. (+4/+3) isn't settled, and came out 2.32 eV above the valence-band top and 2.07 eV below the conduction-band bottom. (+3/+2) isn't settled, and came out 2.60 eV above the valence-band top and 1.79 eV below the conduction-band bottom. (+2/+1) isn't settled, and came out 3.34 eV above the valence-band top and 1.05 eV below the conduction-band bottom. (+1/0) isn't settled, and came out 4.25 eV above the valence-band top and 0.14 eV below the conduction-band bottom. (0/−1) isn't settled, and came out 4.25 eV above the valence-band top and 0.13 eV below the conduction-band bottom.", "Counting from the valence-band top, the study from r²SCAN's energies, in the same gap, has (+4/+3) at 2.50 eV; (+3/+2) at 2.73 eV; (+2/+1) at 3.32 eV; (+1/0) at 4.05 eV; (0/−2) at 4.38 eV. Not all of that study's levels are settled.", "At a charge of +4, it has 6 O at 1.84 to 2.03 Å, where Zn had 6 O at 2.03 to 2.21 Å. At a charge of +3, with one unpaired electron and 73% of the atoms' spin on one W, it has 6 O at 1.90 to 2.03 Å, where Zn had 6 O at 2.03 to 2.21 Å. At a charge of +2, with two unpaired electrons and 74% of the atoms' spin on one W, it has 6 O at 1.96 to 2.05 Å, where Zn had 6 O at 2.03 to 2.21 Å. At a charge of +1, with three unpaired electrons and 65% of the atoms' spin on one W, it has 6 O at 2.00 to 2.05 Å, where Zn had 6 O at 2.03 to 2.21 Å. At a charge of 0, with two unpaired electrons and 56% of the atoms' spin on one W, it has 6 O at 1.99 to 2.05 Å, where Zn had 6 O at 2.03 to 2.21 Å.", "At a charge of −1, HSE06 leaves a force of 1.3 eV/Å, net of any in the perfect cell, on an atom, so that state might gain up to some tenths of an eV by relaxing.", "Where W has a partly filled d or f shell, its levels are less sure, since its structures and spins are r²SCAN's, and a hybrid too can misplace such a shell. At a charge of −1 the host's own atoms have taken moments in the hybrid, which the runs without spin lack. That can make it far too stable, so these levels and energies can't be trusted.", "The remaining notes are on the crystal's structure and ground state.", "Learned potentials relaxed some other structures of this formula and put them higher, and DFT didn't calculate them, so one may still be lower."]}, "run_times": {"this_property": ["Our DFT code, r²SCAN single point (12 atoms, 72 k-points): 9 s on 4 vCPUs (Intel Xeon Platinum 8259CL).", "Our DFT code, HSE06 single point with band energies (12 atoms, 48 k-points, bands at 5 k-points): 36 s on 16 vCPUs (AMD EPYC).", "Our DFT code, r²SCAN single point with band energies (12 atoms, 160 k-points, bands at 4 k-points): 10 s on 4 vCPUs (Intel Xeon 6975P-C).", "Our DFT code, r²SCAN DFPT Γ-point phonons, permittivity and Born charges with their ground state (12 atoms, 72 k-points, further k-points of its own for the field's response): 55 s on 4 vCPUs (Intel Xeon 6975P-C).", "pydefect, finite-size charge corrections, 32 runs: 2 to 3 s each on 4 vCPUs, summing to 76 s.", "Its runs, timed or not, include those on the perfect crystal, and the semilocal search for the defect's structures."]}}